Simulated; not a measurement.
{"formula": "ScTi3Sn2C2", "space_group": "P3m1", "property": "relaxed structure and formation energy", "method": {"name": "r²SCAN", "program": "dft", "known_error": "On alloys and other crystals with few anions or none in our tests, it missed measured formation enthalpies by 0.05 eV per atom and volumes by 1.5% on average. Its competing phases and elements may have used any of our builds. Put on one zero, their energies agreed within 0.13 meV per atom in nine of ten, but about one magnetic run in fifty ended in another state."}, "notes": ["A learned potential took the relaxation's first steps, and DFT finished it. No distortion of lower symmetry was looked for, except any that an order of spins or orbitals brings, so the crystal may be unstable against one.", "The values with spin–orbit coupling rest on a further run, with no atom moved. All the others leave it out.", "The hull is built from a list of measured and predicted phases of these elements, in the same method. Most of those were relaxed by a learned potential and then loosely by DFT, which in a few left the potential's cell as it was.", "In our tests the cohesive energies of 22 transition metals missed by 0.4 eV per atom on average, and a compound carries its elements' errors in proportion.", "The states at the Fermi level are averaged over about 0.1 eV.", "A label such as Ti1 counts that element's sites, in the structure's order.", "Our list of phases has no other structure of this formula, so none was compared.", "r²SCAN puts grey tin, the reference for Sn, about 0.1 eV per atom too far below white tin, the metal (against the real difference in Mehl et al., arXiv:2010.07168). So a metal's formation energy can be about 0.1 eV too high for each Sn atom, as our fit to measured intermetallics also finds, with a wide scatter. That changes its energy above the hull only where elemental Sn is a competing phase."], "values": {"formation_energy_eV_per_atom": -0.791, "energy_above_hull_meV_per_atom": 52, "cohesive_energy_eV_per_atom": 5.77, "band_gap_eV": 0.0, "states_at_fermi_level_per_eV_per_atom": 0.38, "unenhanced_sommerfeld_coefficient_mJ_per_K2_per_mol_of_atoms": 0.91, "density_g_per_cm3": 5.98, "volume_Å3_per_atom": 15.61, "magnetic_order": "none", "formation_energy_with_spin_orbit_eV_per_atom": -0.791, "band_gap_with_spin_orbit_eV": 0.0, "states_at_fermi_level_with_spin_orbit_per_eV_per_atom": 0.38, "dimensions_of_bonding": 3, "is_polar": true, "nearest_neighbours_Å": {"Ti–C": 2.14, "Sc–C": 2.26, "Ti–Sn": 2.97}, "neighbours": {"Sc": "3 C at 2.26 Å, 3 Ti at 2.99 Å, 3 Sn at 3.12 Å and 6 Sc at 3.21 Å", "Ti1 and Ti2": "3 C at 2.15 Å, 9 Ti at 2.87 to 3.21 Å and 3 Sn at 2.97 Å", "Ti3": "3 C at 2.14 Å, 3 Sn at 2.97 Å, 3 Sc at 2.99 Å and 6 Ti at 3.21 Å", "Sn1": "6 Ti at 2.97 Å and 6 Sn at 3.21 Å [anticuboctahedron]", "Sn2": "3 Ti at 2.97 Å, 3 Sc at 3.12 Å and 6 Sn at 3.21 Å [anticuboctahedron]", "C1": "6 Ti at 2.15 Å [CTi₆ octahedron, angles 84 to 96°]", "C2": "3 Ti at 2.14 Å and 3 Sc at 2.26 Å [CTi₃Sc₃ octahedron, angles 86 to 97°]"}, "lowest_mixture_of_other_formulas": [{"formula": "Ti3SnC2", "space_group": "P6_3/mmc", "share_of_atoms": 0.75, "formation_energy_eV_per_atom": -0.892, "structure_is_from": "the Materials Project"}, {"formula": "ScSn", "space_group": "I4_1/amd", "share_of_atoms": 0.25, "formation_energy_eV_per_atom": -0.695, "structure_is_by_analogy": true}], "energy_above_that_mixture_meV_per_atom": 52}, "structure": {"cell": {"a": 3.207, "c": 14.017}, "sites": [["Sc", "1a", 0, 0, 0], ["Ti", "1a", 0, 0, 0.3449], ["Ti", "1b", "1/3", "2/3", 0.5013], ["Ti", "1b", "1/3", "2/3", 0.8323], ["Sn", "1a", 0, 0, 0.667], ["Sn", "1b", "1/3", "2/3", 0.179], ["C", "1c", "2/3", "1/3", 0.4228], ["C", "1c", "2/3", "1/3", 0.9082]], "relaxed_in": "r²SCAN", "before_relaxation": {"source": "a calculated one from the Open Quantum Materials Database", "space_group": "P3m1", "cell": {"a": 3.214, "c": 14.069}, "sites": [["Sc", "1a", 0, 0, 0], ["Ti", "1a", 0, 0, 0.3453], ["Ti", "1b", "1/3", "2/3", 0.5007], ["Ti", "1b", "1/3", "2/3", 0.8328], ["Sn", "1a", 0, 0, 0.6664], ["Sn", "1b", "1/3", "2/3", 0.1797], ["C", "1c", "2/3", "1/3", 0.4229], ["C", "1c", "2/3", "1/3", 0.9086]]}}, "notes_on_the_results": {"notes": ["Through its 3 C, Sc shares edges with 3 Ti, and corners with 6 Sc (Sc–C–Sc 91°) and 3 Ti. Through their 3 C, Ti1 and Ti2 each share edges with 3 Ti, and corners with 9 Ti (Ti–C–Ti 96 to 180°). Through its 3 C, Ti3 shares edges with 3 Sc, and corners with 3 Sc and 6 Ti (Ti–C–Ti 97°). That count leaves out Sn.", "The formation energy is relative to hcp Sc (ferromagnetic in r²SCAN, unlike the real metal; the moments lower that metal by about 40 meV per Sc atom), ω-Ti (lower in r²SCAN than its usual form), grey Sn and graphite.", "No lower state came from starting with parallel or opposed spins."]}, "run_times": {"relaxation_and_ground_state": ["The learned potential PET-MAD, first guess at the structure, which DFT may not use (8 atoms): 14 s on 4 vCPUs (Intel Xeon).", "r²SCAN single point, 10 runs: from 15 s (8 atoms, 288 k-points, light settings) to 52 s (16 atoms, 144 k-points, spin-polarised, light settings) on 4 vCPUs (Intel Xeon), summing to 4.9 min.", "r²SCAN single point (16 atoms, 144 k-points, spin-polarised, light settings): 35 s on 16 vCPUs (Intel Xeon).", "r²SCAN relaxation (8 atoms, 432 k-points, 5 steps): 9 s on 16 vCPUs (Intel Xeon).", "r²SCAN single point with band energies (8 atoms, 432 k-points, bands at 221 k-points): 13 s on 16 vCPUs (Intel Xeon).", "r²SCAN single point with density of states (8 atoms, 162 k-points, 1,296-point k-mesh for the density of states): 31 s on 4 vCPUs (Intel Xeon).", "r²SCAN+SOC single point with density of states (8 atoms, 162 k-points, 1,296-point k-mesh for the density of states): 39 s on 16 vCPUs (Intel Xeon).", "Together these used 48 vCPU-minutes."]}}